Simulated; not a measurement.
{"material": "BaSnO₃/BaHf₀.₇₅Ti₀.₂₅O₃ on BaSnO₃(001)", "family": "junctions of perovskite oxides", "design": {"substrate": "BaSnO3", "face": "001", "first": "BaSnO3", "second": "BaHf0.75Ti0.25O3"}, "junction": "BaSnO₃/BaHf₀.₇₅Ti₀.₂₅O₃ on BaSnO₃(001)", "structure": "perovskite", "substrate": "BaSnO₃", "face": "(001)", "method": {"program": "dft", "version": "0.2.0 for most permittivities and relaxations of superlattices", "settings": "PAW at 520 eV. Each layer is relaxed in r²SCAN as a strained bulk crystal. Its band edges are those of a dielectric-dependent hybrid, which is PBE0 with its share of exact exchange set once to the inverse of the layer's electronic permittivity in r²SCAN. r²SCAN adds the shifts from a finer k-mesh and from spin–orbit coupling. The potentials at the atoms of an r²SCAN superlattice line up the two layers, whose middles are held while the interfaces relax, and the barriers are the mean of its two interfaces'."}, "check_against_measurements": {"summary": "The barrier for holes was compared with five measured junctions (Schafranek et al., 2011; Treske et al., 2015; Baniecki et al., 2017; Kim et al., 2019; Hoffmann et al., 2026), which are too few for a verdict. Two of the five are photoemission values that their authors think 0.3 and 0.4 eV too small, and two more junctions were left out since laboratories disagree. Its mean error was 0.58 eV in a value, more than the measured values' mean size of 0.34 eV, and 0.43 eV in a change between two junctions, which beats predicting no change (0.73 eV) only through one of the five. Two barriers calculated as 1.1 eV were measured as 0.16 and 0.30 eV, and one calculated as −0.54 eV as 0.15 eV. HSE06, which hadn't been chosen beforehand, did better on the same five, with 0.37 eV in a value and 0.16 eV in a change. The barrier for electrons did worse than predicting no change, with a mean error of 1.2 eV on six junctions, whose values were derived from valence offsets and gaps, or from tunnelling fits that their authors call underestimates (Kim et al., 2017 and 2019; Cho et al., 2021). Alloys and the gaps are unchecked.", "properties": {"barrier for holes": {"bar": "missed, with too few cases, an error in a change of 0.43 eV, against a bar of 0.35 and 0.73 for predicting no change, and an error in a value of 0.58 eV, against a bar of 0.17", "least_change_taken_as_resolved": "0.75 eV"}}, "failed": {"barrier for electrons": "an error in a change of 0.83 eV, against a bar of 0.13 and 0.27 for predicting no change"}}, "warnings": "An alloy is one small ordered cell, the interfaces are undoped, and the atoms don't vibrate. Whether a layer could be grown, or would relax its strain, separate or take another structure, is untested. Each bulk layer keeps a centre of inversion, so a ferroelectric is calculated unpolarised. The superlattice's free planes can polarise. In five junctions with a titanate, barring their moves in the plane changed the r²SCAN line-up by up to 0.05 eV. Relaxed in the DFT code's r²SCAN, eleven alloys' lattice constants lay from 0.1% below to 0.8% above the interpolated ones, so an alloy's strains can be out by that much. Two B cations in equal amounts are in rock-salt order, whose gap may be far from a random alloy's. The layers share an AO plane at one interface and a BO₂ plane at the other, and the barriers are the mean of the two. Those planes leave no charge even where the cations' valences differ, so any electron gas is left out.", "definitions": "The barrier for electrons is the second layer's conduction edge less the first's, and that for holes is the first's valence edge less the second's. Of the four methods, the last is the result, and the only one that the check against measurements speaks of. The substrate only sets the lattice in the plane. Strain is positive under tension, against a lattice that in an alloy is interpolated linearly between calculated ones.", "barriers_from_the_first_layer_into_the_second_eV": {"r²SCAN": {"electrons": 1.4, "holes": -0.068}, "HSE06": {"electrons": 1.675, "holes": -0.183}, "dielectric-dependent hybrid": {"electrons": 1.656, "holes": -0.267}, "that hybrid with spin–orbit coupling": {"electrons": 1.646, "holes": -0.266}}, "calculated_alignment": "staggered (type II)", "layers": [{"material": "BaSnO₃", "is_an_ordered_model_of_an_alloy": false, "strains_along_the_cell_vectors_in_the_plane_percent": [0.0, 0.0], "principal_strains_in_the_plane_percent": [0.0, 0.0], "strain_along_the_growth_percent": 0.01, "mean_bonds_A": {"Sn–O": 2.066}, "mean_B_O_B_angles_degrees": {"in the plane": 180.0, "across the plane": 180.0}, "electronic_permittivity_r2scan": 4.35, "share_of_exact_exchange": 0.23, "orbitals_of_the_edges_r2scan": {"valence": {"O 2p": 1.0}, "conduction": {"O 2s": 0.264, "Sn 5s": 0.685, "Ba 5s": 0.006, "Ba 6s": 0.045}}, "gap_eV": {"r²SCAN": 1.566, "HSE06": 2.514, "dielectric-dependent hybrid": 3.029, "that hybrid with spin–orbit coupling": 3.031}, "structure_before_relaxing_A": {"symbols": ["O", "O", "O", "O", "O", "O", "O", "O", "O", "O", "O", "O", "Sn", "Sn", "Sn", "Sn", "Ba", "Ba", "Ba", "Ba"], "cell": [[5.842, 0.0, 0.0], [0.0, 5.842, 0.0], [0.0, 0.0, 8.262]], "positions": [[1.31445, 1.60655, -0.206546], [4.23545, 1.31445, 0.206546], [1.60655, 4.52755, -0.206546], [4.52755, 4.23545, 0.206546], [0.292106, 0.0, 2.0655], [2.628894, 2.921, 2.0655], [1.31445, 1.60655, 4.337546], [4.23545, 1.31445, 3.924454], [1.60655, 4.52755, 4.337546], [4.52755, 4.23545, 3.924454], [-0.292106, 0.0, 6.1965], [3.213106, 2.921, 6.1965], [0.0, 0.0, 0.0], [2.921, 2.921, 0.0], [0.0, 0.0, 4.131], [2.921, 2.921, 4.131], [2.921, 0.0, 2.0655], [0.0, 2.921, 2.0655], [2.921, 0.0, 6.1965], [0.0, 2.921, 6.1965]]}, "structure_after_relaxing_A": {"symbols": ["O", "O", "O", "O", "O", "O", "O", "O", "O", "O", "O", "O", "Sn", "Sn", "Sn", "Sn", "Ba", "Ba", "Ba", "Ba"], "cell": [[5.842, 0.0, 0.0], [0.0, 5.842, 0.0], [0.0, 0.0, 8.262715]], "positions": [[1.460458, 1.460565, 8.26254], [4.381458, 1.460435, 0.000175], [1.460542, 4.381565, 8.26254], [4.381542, 4.381435, 0.000175], [0.000294, 3.1e-05, 2.065679], [2.920706, 2.921031, 2.065679], [1.460458, 1.460565, 4.131533], [4.381458, 1.460435, 4.131183], [1.460542, 4.381565, 4.131533], [4.381542, 4.381435, 4.131183], [5.841706, -3.1e-05, 6.197037], [2.921294, 2.920969, 6.197037], [0.0, 0.0, 0.0], [2.921, 2.921, 0.0], [0.0, 0.0, 4.131358], [2.921, 2.921, 4.131358], [2.921014, 0.000143, 2.065679], [-1.4e-05, 2.921143, 2.065679], [2.920986, -0.000143, 6.197037], [1.4e-05, 2.920857, 6.197037]]}}, {"material": "BaHf₀.₇₅Ti₀.₂₅O₃", "is_an_ordered_model_of_an_alloy": true, "strains_along_the_cell_vectors_in_the_plane_percent": [-0.02, -0.02], "principal_strains_in_the_plane_percent": [-0.02, -0.02], "strain_along_the_growth_percent": 0.02, "mean_bonds_A": {"Hf–O": 2.085, "Ti–O": 2.008}, "mean_B_O_B_angles_degrees": {"in the plane": 179.8, "across the plane": 179.9}, "electronic_permittivity_r2scan": 4.68, "share_of_exact_exchange": 0.214, "orbitals_of_the_edges_r2scan": {"valence": {"O 2p": 0.998}, "conduction": {"O 2p": 0.019, "Hf 5d": 0.224, "Ti 3d": 0.754}}, "gap_eV": {"r²SCAN": 2.898, "HSE06": 4.005, "dielectric-dependent hybrid": 4.418, "that hybrid with spin–orbit coupling": 4.411}, "structure_before_relaxing_A": {"symbols": ["O", "O", "O", "O", "O", "O", "O", "O", "O", "O", "O", "O", "Hf", "Hf", "Hf", "Ti", "Ba", "Ba", "Ba", "Ba"], "cell": [[5.842, 0.0, 0.0], [0.0, 5.842, 0.0], [0.0, 0.0, 8.263849]], "positions": [[1.31445, 1.60655, -0.206602], [4.23545, 1.31445, 0.206602], [1.60655, 4.52755, -0.206602], [4.52755, 4.23545, 0.206602], [0.292091, 0.0, 2.065962], [2.628909, 2.921, 2.065962], [1.31445, 1.60655, 4.338527], [4.23545, 1.31445, 3.925322], [1.60655, 4.52755, 4.338527], [4.52755, 4.23545, 3.925322], [-0.292091, 0.0, 6.197886], [3.213091, 2.921, 6.197886], [0.0, 0.0, 0.0], [2.921, 2.921, 0.0], [0.0, 0.0, 4.131924], [2.921, 2.921, 4.131924], [2.921, 0.0, 2.065962], [0.0, 2.921, 2.065962], [2.921, 0.0, 6.197886], [0.0, 2.921, 6.197886]]}, "structure_after_relaxing_A": {"symbols": ["O", "O", "O", "O", "O", "O", "O", "O", "O", "O", "O", "O", "Hf", "Hf", "Hf", "Ti", "Ba", "Ba", "Ba", "Ba"], "cell": [[5.842, 0.0, 0.0], [0.0, 5.842, 0.0], [-6.5e-05, -0.000352, 8.264319]], "positions": [[1.458007, 1.466939, 8.262556], [4.374708, 1.458069, 0.001591], [1.467227, 4.383579, 8.262729], [4.383928, 4.374709, 0.001763], [0.002207, 4.8e-05, 2.077592], [2.918983, 2.92082, 2.136859], [1.497599, 1.496034, 4.133597], [4.345759, 1.497456, 4.130844], [1.496176, 4.344192, 4.133475], [4.344337, 4.345613, 4.130723], [5.839729, -0.000401, 6.186727], [2.922953, 2.920828, 6.12746], [-0.0, 0.0, -0.0], [2.921, 2.921, -0.0], [-3.2e-05, -0.000176, 4.13216], [2.920968, 2.920824, 4.13216], [2.920977, -0.000102, 2.104759], [-4.6e-05, 2.920878, 2.104757], [2.920958, -0.00025, 6.15956], [-1.9e-05, 2.92077, 6.159563]]}}], "superlattice": {"thicknesses_A": {"BaHf₀.₇₅Ti₀.₂₅O₃": 22.7, "BaSnO₃": 26.9}, "atoms_held": [1, 3, 6, 8, 11, 14, 17, 20, 23, 26, 29, 31, 34, 36, 39, 42, 45, 48, 51, 53, 56, 59, 63, 66, 70, 73, 76, 79, 82, 85, 89, 92, 95, 98, 102, 105, 108, 111, 115, 118], "structure_before_relaxing_A": {"symbols": ["O", "O", "O", "O", "O", "O", "O", "O", "O", "O", "O", "O", "O", "O", "O", "O", "O", "O", "O", "O", "O", "O", "O", "O", "O", "O", "O", "O", "O", "O", "O", "O", "O", "Hf", "Hf", "Hf", "Hf", "Hf", "Hf", "Hf", "Hf", "Ti", "Ti", "Ti", "Ba", "Ba", "Ba", "Ba", "Ba", "Ba", "Ba", "Ba", "Ba", "Ba", "Ba", "O", "O", "O", "O", "O", "O", "O", "O", "O", "O", "O", "O", "O", "O", "O", "O", "O", "O", "O", "O", "O", "O", "O", "O", "O", "O", "O", "O", "O", "O", "O", "O", "O", "O", "O", "O", "O", "O", "O", "Sn", "Sn", "Sn", "Sn", "Sn", "Sn", "Sn", "Sn", "Sn", "Sn", "Sn", "Sn", "Sn", "Ba", "Ba", "Ba", "Ba", "Ba", "Ba", "Ba", "Ba", "Ba", "Ba", "Ba", "Ba", "Ba"], "cell": [[5.842, 0.0, 0.0], [0.0, 5.842, 0.0], [-0.000179, -0.000968, 49.580701]], "positions": [[1.457893, 1.466323, 49.578938], [1.458007, 1.466939, 8.262556], [1.457942, 1.466587, 16.526875], [4.374643, 1.457717, 8.26591], [4.374578, 1.457365, 16.530229], [1.467113, 4.382963, 49.579111], [1.467227, 4.383579, 8.262729], [1.467162, 4.383227, 16.527048], [4.383863, 4.374357, 8.266082], [4.383798, 4.374005, 16.530401], [0.002207, 4.8e-05, 2.077592], [0.002142, 5.841696, 10.341911], [0.002077, 5.841344, 18.60623], [2.918983, 2.92082, 2.136859], [2.918918, 2.920468, 10.401178], [2.918853, 2.920116, 18.665497], [1.497599, 1.496034, 4.133597], [1.497534, 1.495682, 12.397916], [1.497469, 1.49533, 20.662235], [4.345759, 1.497456, 4.130844], [4.345694, 1.497104, 12.395163], [4.345629, 1.496752, 20.659482], [1.496176, 4.344192, 4.133475], [1.496111, 4.34384, 12.397794], [1.496046, 4.343488, 20.662113], [4.344337, 4.345613, 4.130723], [4.344272, 4.345261, 12.395042], [4.344207, 4.344909, 20.659361], [5.839729, 5.841599, 6.186727], [5.839664, 5.841247, 14.451046], [2.922953, 2.920828, 6.12746], [2.922888, 2.920476, 14.391779], [2.922823, 2.920124, 22.656098], [-0.0, 0.0, -0.0], [5.841935, 5.841648, 8.264319], [5.84187, 5.841296, 16.528638], [2.920935, 2.920648, 8.264319], [2.92087, 2.920296, 16.528638], [5.841968, 5.841824, 4.13216], [5.841903, 5.841472, 12.396479], [5.841838, 5.84112, 20.660798], [2.920968, 2.920824, 4.13216], [2.920903, 2.920472, 12.396479], [2.920838, 2.92012, 20.660798], [2.920977, 5.841898, 2.104759], [2.920912, 5.841546, 10.369078], [2.920847, 5.841194, 18.633397], [5.841954, 2.920878, 2.104757], [5.841889, 2.920526, 10.369076], [5.841824, 2.920174, 18.633395], [2.920958, 5.84175, 6.15956], [2.920893, 5.841398, 14.423879], [-1.9e-05, 2.92077, 6.159563], [5.841916, 2.920418, 14.423882], [5.841851, 2.920066, 22.688201], [1.460279, 1.459597, 24.792381], [1.460279, 1.459597, 33.055096], [1.460279, 1.459597, 41.317811], [4.381279, 1.459467, 24.792731], [4.381279, 1.459467, 33.055446], [4.381279, 1.459467, 41.318161], [4.381458, 1.460435, 0.000175], [1.460363, 4.380597, 24.792381], [1.460363, 4.380597, 33.055096], [1.460363, 4.380597, 41.317811], [4.381363, 4.380467, 24.792731], [4.381363, 4.380467, 33.055446], [4.381363, 4.380467, 41.318161], [4.381542, 4.381435, 0.000175], [0.000115, 5.841063, 26.858235], [0.000115, 5.841063, 35.12095], [0.000115, 5.841063, 43.383665], [2.920527, 2.920063, 26.858235], [2.920527, 2.920063, 35.12095], [2.920527, 2.920063, 43.383665], [1.460279, 1.459597, 28.924089], [1.460279, 1.459597, 37.186804], [1.460279, 1.459597, 45.449519], [4.381279, 1.459467, 28.923739], [4.381279, 1.459467, 37.186454], [4.381279, 1.459467, 45.449169], [1.460363, 4.380597, 28.924089], [1.460363, 4.380597, 37.186804], [1.460363, 4.380597, 45.449519], [4.381363, 4.380467, 28.923739], [4.381363, 4.380467, 37.186454], [4.381363, 4.380467, 45.449169], [5.841527, 5.841001, 22.726878], [5.841527, 5.841001, 30.989593], [5.841527, 5.841001, 39.252308], [5.841527, 5.841001, 47.515023], [2.921115, 2.920001, 30.989593], [2.921115, 2.920001, 39.252308], [2.921115, 2.920001, 47.515023], [5.841821, 5.841032, 24.792556], [5.841821, 5.841032, 33.055271], [5.841821, 5.841032, 41.317986], [2.920821, 2.920032, 24.792556], [2.920821, 2.920032, 33.055271], [2.920821, 2.920032, 41.317986], [2.921, 2.921, -0.0], [5.841821, 5.841032, 28.923914], [5.841821, 5.841032, 37.186629], [5.841821, 5.841032, 45.449344], [2.920821, 2.920032, 28.923914], [2.920821, 2.920032, 37.186629], [2.920821, 2.920032, 45.449344], [2.920835, 5.841175, 26.858235], [2.920835, 5.841175, 35.12095], [2.920835, -0.000825, 43.383665], [5.841807, 2.920175, 26.858235], [5.841807, 2.920175, 35.12095], [5.841807, 2.920175, 43.383665], [2.920807, 5.840889, 22.726878], [2.920807, 5.840889, 30.989593], [2.920807, 5.840889, 39.252308], [2.920807, 5.840889, 47.515023], [5.841835, 2.919889, 30.989593], [5.841835, 2.919889, 39.252308], [-0.000165, 2.919889, 47.515023]]}, "structure_after_relaxing_A": {"symbols": ["O", "O", "O", "O", "O", "O", "O", "O", "O", "O", "O", "O", "O", "O", "O", "O", "O", "O", "O", "O", "O", "O", "O", "O", "O", "O", "O", "O", "O", "O", "O", "O", "O", "Hf", "Hf", "Hf", "Hf", "Hf", "Hf", "Hf", "Hf", "Ti", "Ti", "Ti", "Ba", "Ba", "Ba", "Ba", "Ba", "Ba", "Ba", "Ba", "Ba", "Ba", "Ba", "O", "O", "O", "O", "O", "O", "O", "O", "O", "O", "O", "O", "O", "O", "O", "O", "O", "O", "O", "O", "O", "O", "O", "O", "O", "O", "O", "O", "O", "O", "O", "O", "O", "O", "O", "O", "O", "O", "O", "Sn", "Sn", "Sn", "Sn", "Sn", "Sn", "Sn", "Sn", "Sn", "Sn", "Sn", "Sn", "Sn", "Ba", "Ba", "Ba", "Ba", "Ba", "Ba", "Ba", "Ba", "Ba", "Ba", "Ba", "Ba", "Ba"], "cell": [[5.842, 0.0, 0.0], [0.0, 5.842, 0.0], [-0.000179, -0.000968, 49.580701]], "positions": [[1.466192, 1.465833, 49.602191], [1.458007, 1.466939, 8.262556], [1.459416, 1.465184, 16.532104], [4.374643, 1.457717, 8.26591], [4.376174, 1.459031, 16.534229], [1.467505, 4.375325, 49.601866], [1.467227, 4.383579, 8.262729], [1.465631, 4.381813, 16.532147], [4.383863, 4.374357, 8.266082], [4.382275, 4.375679, 16.534266], [0.001127, -0.000425, 2.074166], [0.002142, 5.841696, 10.341911], [0.000871, 5.841328, 18.620407], [2.92097, 2.920975, 2.14911], [2.918918, 2.920468, 10.401178], [2.920177, 2.920378, 18.674662], [1.496824, 1.495699, 4.138816], [1.497534, 1.495682, 12.397916], [1.497074, 1.496055, 20.664243], [4.346211, 1.496434, 4.137727], [4.345694, 1.497104, 12.395163], [4.345163, 1.49635, 20.663576], [1.496139, 4.345113, 4.138943], [1.496111, 4.34384, 12.397794], [1.496685, 4.344215, 20.664328], [4.34549, 4.345776, 4.13787], [4.344272, 4.345261, 12.395042], [4.344736, 4.344716, 20.663693], [5.840581, 5.841631, 6.187484], [5.839664, 5.841247, 14.451046], [2.922317, 2.920692, 6.125962], [2.922888, 2.920476, 14.391779], [2.921141, 2.920208, 22.66302], [0.000179, -0.00046, 0.000629], [5.841935, 5.841648, 8.264319], [5.841779, 5.841374, 16.535224], [2.920935, 2.920648, 8.264319], [2.920963, 2.920396, 16.531948], [5.842078, 5.841688, 4.132678], [5.841903, 5.841472, 12.396479], [5.841891, 5.841347, 20.675066], [2.921446, 2.920684, 4.139002], [2.920903, 2.920472, 12.396479], [2.920626, 2.920349, 20.660663], [2.92098, 5.84165, 2.107017], [2.920912, 5.841546, 10.369078], [2.92089, 5.84137, 18.645983], [5.842326, 2.920545, 2.107006], [5.841889, 2.920526, 10.369076], [5.841745, 2.920377, 18.645635], [2.920984, 5.841672, 6.15911], [2.920893, 5.841398, 14.423879], [0.000241, 2.920674, 6.159105], [5.841916, 2.920418, 14.423882], [5.841852, 2.920321, 22.710375], [1.462139, 1.461681, 24.771013], [1.460279, 1.459597, 33.055096], [1.460252, 1.459359, 41.317618], [4.379347, 1.461467, 24.771424], [4.381279, 1.459467, 33.055446], [4.381522, 1.459244, 41.317962], [4.375936, 1.466039, 0.022077], [1.462367, 4.379162, 24.770661], [1.460363, 4.380597, 33.055096], [1.460413, 4.380645, 41.31757], [4.379574, 4.378964, 24.771015], [4.381363, 4.380467, 33.055446], [4.381649, 4.380541, 41.317905], [4.376652, 4.375058, 0.021773], [0.000101, 5.841148, 26.848678], [0.000115, 5.841063, 35.12095], [0.000279, 5.840862, 43.380686], [2.920623, 2.920349, 26.841645], [2.920527, 2.920063, 35.12095], [2.920885, 2.919914, 43.383576], [1.459891, 1.459265, 28.914912], [1.460279, 1.459597, 37.186804], [1.461335, 1.459849, 45.451371], [4.381876, 1.459313, 28.914617], [4.381279, 1.459467, 37.186454], [4.381258, 1.460037, 45.450994], [1.459784, 4.381126, 28.914968], [1.460363, 4.380597, 37.186804], [1.461071, 4.37968, 45.451443], [4.381811, 4.381171, 28.91467], [4.381363, 4.380467, 37.186454], [4.38098, 4.379961, 45.451047], [5.841611, 5.841442, 22.737374], [5.84167, 5.841163, 30.986618], [5.841527, 5.841001, 39.252308], [5.842091, 5.840961, 47.500113], [2.921002, 2.920141, 30.983919], [2.921115, 2.920001, 39.252308], [2.921672, 2.919973, 47.519855], [5.841857, 5.841309, 24.789007], [5.841821, 5.841032, 33.055271], [5.841951, 5.840917, 41.31589], [2.92085, 2.920327, 24.759677], [2.920821, 2.920032, 33.055271], [2.920959, 2.919923, 41.318602], [2.921348, 2.920658, 0.036406], [5.841828, 5.841204, 28.918912], [5.841821, 5.841032, 37.186629], [5.842133, 5.840868, 45.442276], [2.920844, 2.92022, 28.911356], [2.920821, 2.920032, 37.186629], [2.921196, 2.919858, 45.453699], [2.920836, 5.841286, 26.844907], [2.920835, 5.841175, 35.12095], [2.921085, -0.001096, 43.381537], [5.841843, 2.920297, 26.84493], [5.841807, 2.920175, 35.12095], [5.842087, 2.919898, 43.381539], [2.920902, 5.841328, 22.710202], [2.920816, 5.84111, 30.9851], [2.920807, 5.840889, 39.252308], [2.920985, 5.840708, 47.503181], [5.84184, 2.920117, 30.985082], [5.841835, 2.919889, 39.252308], [0.000209, 2.91963, 47.503178]]}}, "run_times": ["r²SCAN relaxation of a strained layer in the DFT code, 4 runs (20 atoms): 31 to 78 s each on 16 vCPUs (AMD EPYC, Intel Xeon).", "r²SCAN bands and permittivity of a strained layer in the DFT code, 2 runs (20 atoms): 57 to 129 s each on 16 vCPUs (AMD EPYC).", "r²SCAN, HSE06, dielectric-dependent hybrid and spin–orbit levels of a strained layer in the DFT code, 2 runs (20 atoms): 113 to 518 s each on 16 vCPUs (AMD EPYC, Intel Xeon).", "r²SCAN relaxation of the superlattice (120 atoms): 260 s on 16 vCPUs (Intel Xeon)."]}